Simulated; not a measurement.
{"formula": "Sr2Mg5In5", "space_group": "Pmmm", "property": "electric field gradients and quadrupole couplings", "method": {"name": "r²SCAN", "program": "dft", "known_error": "In our tests on 74 crystals, 83 quadrupole couplings of various elements lay typically 10% from the measured ones, and within 25% four times in five, though small ones can be far off."}, "notes": ["The gradients are for atoms at rest. Vzz is the tensor's principal value of largest size. A coupling is the size of eQVzz/h, for the isotope's tabulated quadrupole moment Q (Stone, IAEA, INDC(NDS)-0833, 2021). A site's number counts its element's sites in the structure's order.", "Spin–orbit coupling is left out, which can move the gradients at and beside In. In our tests it moved some heavy elements' by next to nothing, and Bi's in Bi₂Se₃ by over half."], "caution": "Some of these results are doubtful; see the notes after them.", "values": {"sites": {"Sr1": {"Vzz_1e21_V_per_m2": -2.07, "asymmetry": 0.54, "isotope": "87Sr", "quadrupole_coupling_size_MHz": 15.3, "highest_NQR_line_MHz": 2.48}, "Sr2": {"Vzz_1e21_V_per_m2": 1.57, "asymmetry": 0.49, "isotope": "87Sr", "quadrupole_coupling_size_MHz": 11.6, "highest_NQR_line_MHz": 1.89}, "Mg1": {"Vzz_1e21_V_per_m2": 0.34, "asymmetry": 0.07, "isotope": "25Mg", "quadrupole_coupling_size_MHz": 1.65, "highest_NQR_line_MHz": 0.493}, "Mg2": {"Vzz_1e21_V_per_m2": 0.4, "asymmetry": 0.02, "isotope": "25Mg", "quadrupole_coupling_size_MHz": 1.92, "highest_NQR_line_MHz": 0.575}, "In1": {"Vzz_1e21_V_per_m2": -4.59, "asymmetry": 0.39, "Vzz_axis": "along b", "isotope": "115In", "quadrupole_coupling_size_MHz": 85.6, "highest_NQR_line_MHz": 14.1}, "In2": {"Vzz_1e21_V_per_m2": -11.3, "asymmetry": 0.1, "Vzz_axis": "along a", "isotope": "115In", "quadrupole_coupling_size_MHz": 211, "highest_NQR_line_MHz": 35.1}, "In3": {"Vzz_1e21_V_per_m2": -8.14, "asymmetry": 0.24, "Vzz_axis": "along a", "isotope": "115In", "quadrupole_coupling_size_MHz": 152, "highest_NQR_line_MHz": 25.2}}}, "structure": {"cell": {"a": 4.798, "b": 6.252, "c": 10.928}, "sites": [["Sr", "1a", 0, 0, 0], ["Sr", "1g", 0, 0.5, 0.5], ["Mg", "1d", 0.5, 0, 0.5], ["Mg", "4v", 0.5, 0.2483, 0.2492], ["In", "1f", 0.5, 0.5, 0], ["In", "2q", 0, 0, 0.3298], ["In", "2r", 0, 0.5, 0.1796]], "relaxed_in": "r²SCAN", "starting_structure": "a calculated one from the Alexandria database"}, "ground_state": {"method": "r²SCAN", "program": "dft", "energy_above_hull_meV_per_atom": 86, "magnetic_order": "none"}, "notes_on_the_results": {"notes": ["At In1, a coarser mesh of k-points changes the gradient by 6%.", "By Löwdin's projections, In1's p orbital along the axis of Vzz holds 1.06 electrons, and the two across it 0.77 each on average; In2's p orbital along the axis of Vzz holds 1.21 electrons, and the two across it 0.88 each on average; In3's p orbital along the axis of Vzz holds 0.97 electrons, and the two across it 0.79 each on average. These counts move charge from anions to cations, so they compare only between sites with like neighbours, and to about 0.03 electron. In our tests such counts followed large changes of a gradient, but not always those of about 10%.", "At Sr1, Sr2, Mg1 and Mg2, a coarser mesh of k-points may change the gradient by up to a quarter, or by 0.04 × 10²¹ V/m² where it is small."]}, "run_times": {"this_property": ["r²SCAN single point with electric field gradients, 2 runs (12 atoms): 6 s (288 k-points) and 16 s (540 k-points) on 16 vCPUs (AMD EPYC).", "r²SCAN single point (12 atoms, 288 k-points): 19 s on 16 vCPUs (Intel Xeon).", "Together these used 11 vCPU-minutes."]}}